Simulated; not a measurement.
{"property": "migration barrier of a dopant or an impurity", "host": "TaC", "host_structure": "rock-salt", "guest": "Si", "defect": "Si on a site of Ta, paired with a vacancy of Ta", "definition": "The highest point of the lowest path that was found on which the guest can travel without end in at least one direction, counted from the defect's lowest form (a form is a relaxed local minimum). As for diffusion in equilibrium, the path needn't pass through that form, though a guest that starts there has to get out of it first. Only paths on which the vacancy stays within 4.5 Å of the guest's site count, so the path has any way that the vacancy needs round the guest as well as their exchange. At most one host atom may be on a site of another element, and it has to stay near the guest. It leaves out the energy to form the vacancy.", "method": "Plane-wave PAW DFT in our DFT code, on the host's r²SCAN lattice, with the supercell fixed and all atoms free. Forms were relaxed from many starts and joined by climbing-image elastic bands, in r²SCAN at 420 eV, in 128 sites with 2×2×2 k-points. In all it took 46 relaxations and 57 bands in r²SCAN. r²SCAN's barrier is from single points on the deciding structures, at 520 eV with 4×4×4 k-points. It has no spin polarisation. There is no zero-point, thermal, spin–orbit or added dispersion term.", "known_errors": "r²SCAN missed 10 measured activation energies of solutes in Cu and Al by 0.23 eV on average (at worst 0.56 too low). No other host was checked. The search can miss a lower form or path. A second one, with other random starts and twice the effort, moved 3 of 97 barriers by over 0.1 eV. VASP, on the same structures, came within 0.02 eV of 18 r²SCAN barriers of closed-shell defects in hosts with a gap, on average, and 0.11 at worst.", "doubts": ["Some of these results are doubtful; see the notes after them."], "migration_barrier_eV": {"r2SCAN": 4.3}, "r2SCAN_barrier_is_for_travel": "in all three dimensions", "highest_hop_in_which_the_guest_moves": {"top_over_the_lowest_form_eV": {"r2SCAN": 1.22}, "top_over_its_own_lower_end_in_r2SCAN_as_relaxed_eV": 0.74}, "directions": {"about": "These are r²SCAN's as relaxed, and those by extent count from form A. Directions and planes are in the conventional cell, and stand for their equivalents, which together may span more dimensions than one path does. All but the lowest had a lighter search, and so are upper bounds.", "r2SCAN_barriers_by_extent_of_travel_eV": {"in all three dimensions": 4.16}}, "path": {"about": "Structures and energies here are r²SCAN's as relaxed, before the final single points, and energies count from form A. A letter stands for all of a form's copies by symmetry, and a hop may be taken either way. Up to five of the lowest forms are listed, with those on the path. Other atoms than those named may lie well off their sites.", "forms": {"A": {"r2SCAN_energy_eV": 0.0, "is": "Si on a site of Ta, with a site of Ta empty 4.5 Å from its own. Nearest to the guest are 6 C at 1.96 to 2.15 Å."}, "B": {"r2SCAN_energy_eV": 0.41, "is": "Si 0.5 Å from a site of Ta, with a site of Ta empty 3.2 Å from its own. Nearest to the guest are 2 C at 1.87 Å and 2 C at 2.09 to 2.11 Å."}, "C": {"r2SCAN_energy_eV": 1.92, "is": "Si 0.6 Å from a site of Ta, with a site of Ta empty 3.2 Å from its own. Nearest to the guest are 4 C at 1.81 to 1.93 Å."}, "D": {"r2SCAN_energy_eV": 1.93, "is": "Si 0.7 Å from a site of Ta, with a site of Ta empty 3.2 Å from its own. Nearest to the guest are 4 C at 1.82 to 1.91 Å."}, "E": {"r2SCAN_energy_eV": 1.95, "is": "Si 0.6 Å from a site of Ta, with a site of Ta empty 3.2 Å from its own. Nearest to the guest are 4 C at 1.82 to 1.91 Å."}}, "hops": [{"hop": 1, "between": ["B", "B"], "largest_moves": "Ta by 3.1 Å and Si by 0.5 Å", "r2SCAN_energies_along_it_eV": [0.41, 0.52, 1.25, 2.88, 3.77, 4.16, 3.8, 2.89, 1.21, 0.51, 0.44], "is_the_highest": true}, {"hop": 2, "between": ["B", "B"], "largest_moves": "Si by 2.1 Å", "r2SCAN_energies_along_it_eV": [0.41, 0.51, 0.86, 1.14, 0.86, 0.48, 0.44]}], "a_sequence_of_hops_that_repeats": [1, 2], "at_the_highest_saddle": "Nearest to the guest are 3 C at 1.86 to 1.97 Å.", "r2SCAN_top_of_the_lowest_path_found_that_passes_through_A_as_relaxed_eV": 4.92}, "r2SCAN_as_relaxed_by_sites_in_the_supercell_eV": {"128": 4.16}, "structures": {"about": "The cells are the host's r²SCAN ones. The atoms are those within 4.5 Å of the guest, in Å from it, as r²SCAN relaxed them. The saddle needn't lie beside the lowest form.", "space_group": "Fm-3m (225)", "conventional_cell_ang": [[4.462, 0.0, 0.0], [0.0, 4.462, 0.0], [0.0, 0.0, 4.462]], "supercell_ang": [[0.0, 8.924, 8.924], [8.924, 0.0, 8.924], [8.924, 8.924, 0.0]], "lowest_form": ["Si 0.00 0.00 0.00", "C 0.00 -0.01 1.96", "C 0.00 0.00 -2.09", "C 0.00 2.14 -0.03", "C -2.14 -0.01 -0.03", "C 2.15 -0.01 -0.03", "C 0.00 -2.15 -0.03", "Ta 2.23 2.22 -0.03", "Ta -2.23 2.22 -0.02", "Ta -2.22 -2.23 -0.02", "Ta 2.23 -2.23 -0.02", "Ta 0.00 2.19 2.28", "Ta -2.20 0.00 2.27", "Ta 2.20 -0.01 2.27", "Ta 0.00 -2.21 2.27", "Ta -2.22 0.00 -2.27", "Ta 0.01 2.22 -2.27", "Ta 2.23 0.00 -2.27", "Ta 0.01 -2.23 -2.27", "C -2.22 2.22 2.21", "C 2.23 2.22 2.21", "C -2.22 -2.23 2.21", "C 2.23 -2.23 2.21", "C -2.23 2.23 -2.25", "C 2.24 2.23 -2.25", "C -2.23 -2.24 -2.25", "C 2.24 -2.24 -2.25", "Ta 0.00 4.48 -0.03", "Ta -4.48 0.00 -0.03", "Ta 4.49 -0.01 -0.03", "Ta 0.01 -4.49 -0.03"], "highest_saddle": ["Si 0.00 0.00 0.00", "C 0.24 -1.84 -0.21", "C -1.91 0.31 -0.20", "C 0.23 0.31 1.93", "C 0.31 0.32 -2.35", "C 2.40 0.32 -0.28", "Ta 1.22 1.88 -1.16", "C -0.02 2.78 0.05", "Ta -2.06 -1.96 -0.21", "Ta 0.25 -1.95 2.09", "Ta -2.02 0.34 2.05", "Ta 0.25 -1.89 -2.50", "Ta -1.96 0.40 -2.46", "Ta 2.54 -1.89 -0.22", "Ta 2.49 0.40 1.98", "Ta -2.04 2.61 -0.27", "Ta 0.29 2.59 2.07", "C -1.98 -1.91 2.02", "C -1.98 -1.89 -2.45", "Ta 2.63 0.17 -2.59", "C 2.47 -1.89 2.01", "C -2.01 2.57 2.05", "C 2.49 -1.94 -2.46", "C -2.02 2.57 -2.44", "C 2.47 2.57 2.06", "Ta 0.26 -4.11 -0.22", "Ta -4.23 0.34 -0.21", "Ta 0.24 0.33 4.26", "C 2.59 2.53 -2.56"]}, "notes_on_the_results": {"doubts": ["The lowest form has the vacancy as far from the guest as the definition allows, so they may repel, and be kept together only by the definition. r²SCAN's barrier counts from a separation of 4.5 Å, and leaves out any work to bring the vacancy there."]}, "warnings_in_any_run_including_those_set_aside": {"cutoff_below_recommended": "The cutoff of 420 eV is below the recommended 500 eV.", "neb_end_point": "The last end point is at least 3.134 eV higher than another geometry on the same side of the energy maximum, so the barrier from this end point is underestimated."}, "run_times": ["a stretch of the search, which is many r²SCAN relaxations and elastic bands, in our DFT code, 8 runs (127 atoms): 1,037 to 7,028 s each on 16 vCPUs (AMD EPYC).", "r²SCAN single point, at the higher cutoff and on the finer mesh, in our DFT code, 3 runs (127 atoms): 356 to 530 s each on 16 vCPUs (AMD EPYC)."]}